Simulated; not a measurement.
{"formula": "CeTe3", "space_group": "Cmcm", "property": "sound speeds, the Debye temperature, and rough estimates of the thermal conductivity", "method": {"name": "Christoffel's equation for sound, starting from the crystal as relaxed in vdW-DF3-opt2", "program": "VASP 6.6.1", "run_in": "vdW-DF3-opt2", "by_quantity": ["Debye temperature, longitudinal speed of sound, transverse speed of sound: vdW-DF3-opt2, from the elastic constants"], "in_general": "The elastic constants, from strained cells in the ground state's own method, give the speeds and the Debye temperature. Cahill's model gives the conductivity of a glass, and Slack's formula a rough one for the crystal, with no scattering calculated and the anharmonicity guessed from Poisson's ratio. In our test on 51 measured crystals, with r²SCAN's elastic constants, Slack's was typically off by a factor of 2.6, either way. The ground state's own program gives the stresses. Our own scripts fit the elastic constants to them, and apply the published formulas.", "caveats": ["The ground state's runs didn't search the filling of the open d or f shell, so a state of lower energy, perhaps with a gap, may have been missed."]}, "caution": "Some of these results are doubtful; see the notes after them.", "structure": {"cell": {"a": 4.397, "b": 25.371, "c": 4.403}, "sites": [["Ce", "4c", 0, 0.1678, 0.25], ["Te", "4c", 0, 0.2966, 0.25], ["Te", "4c", 0, 0.5713, 0.25], ["Te", "4c", 0, 0.9289, 0.25]], "relaxed_in": "vdW-DF3-opt2", "starting_structure": "a calculated one from the Materials Project"}, "values": {"longitudinal_sound_speed_of_a_polycrystal_in_km/s": 3.24, "shear_sound_speed_of_a_polycrystal_in_km/s": 1.81, "Debye_mean_of_the_sound_speeds_in_km/s": 1.94, "highest_sound_speed_in_any_direction_in_km/s": 4.25, "lowest_sound_speed_in_any_direction_in_km/s": 1.47, "acoustic_impedance_of_a_polycrystal_in_MRayl": 22.9, "Debye_temperature_from_the_elastic_constants_in_K": 185, "least_lattice_thermal_conductivity_at_300_K_by_Cahill's_model_in_W/(m_K)": 0.38, "lattice_thermal_conductivity_at_300_K_by_Slack's_formula_in_W/(m_K)": null}, "notes_on_the_results": {"notes": ["Sound, from the elastic constants by VASP's vdW-DF3-opt2: in a polycrystal 3.24 km/s lengthwise and 1.81 in shear, from a bulk modulus of 43.1 GPa, a shear modulus of 23.2 GPa and a density of 7.07 g/cm³. Its acoustic impedance is 22.9 MRayl.", "The three waves' speeds in km/s are 3.68, 2.62 and 1.47 along a; 2.72, 1.47 and 1.47 along b; 3.69, 2.62 and 1.47 along c. Over all directions they range from 1.47 to 4.25.", "Debye temperature: 185 K, from a mean speed of 1.94 km/s, which is over the single crystal's directions and weights the slowest waves most.", "Cahill's model gives 0.38 W/(m K) at 300 K for the conductivity that its lattice would have as a glass, which is roughly the least that it could have.", "In vdW-DF3-opt2 it is a metal, whose electrons carry and scatter heat, so Slack's estimate is left out.", "A strain moves atoms by up to 0.08 Å, so a constant may depend on the strain's size."]}, "run_times": {"this_calculation": ["The learned potential PET-OMat, finite-difference Hessian to precondition DFT's relaxation, 7 runs (8 atoms): 12 to 14 s each on 4 vCPUs (AMD EPYC), summing to 91 s.", "VASP, vdW-DF3-opt2 relaxation in a fixed cell for the elastic constants, 7 runs (8 atoms, 3,840 k-points, spin-polarised): from 2.1 h (2 steps) to 5.7 h (3 steps) on 16 vCPUs, summing to 31 h.", "VASP, vdW-DF3-opt2 single point for the elastic constants (8 atoms, 3,840 k-points, spin-polarised): 38 min on 16 vCPUs (AMD EPYC).", "Together these used 502 vCPU-hours."]}}